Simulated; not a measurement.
{"formula": "La8As3NS3", "space_group": "R-3m", "property": "electric field gradients and quadrupole couplings", "method": {"name": "r²SCAN+rVV10", "program": "dft", "known_error": "In our tests on 74 crystals, none a known magnet or with a U, 83 quadrupole couplings lay typically 10% from the measured ones, but small ones can be far off, and in four salts with nearly degenerate d orbitals Fe's Mössbauer splittings were mostly 1.6 to 3 times too large."}, "notes": ["The gradients are for atoms at rest. Vzz is the tensor's principal value of largest size. A coupling is the size of eQVzz/h, for the isotope's tabulated quadrupole moment Q (Stone, IAEA, INDC(NDS)-0833, 2021). A site's number counts its element's sites in the structure's order.", "The gradients are those of the magnetic state, whose order, uneven filling of the orbitals or slight distortion can give a site a gradient or an asymmetry that the structure's symmetry forbids. Where it makes a site's atoms differ, the largest is given. An NQR line leaves out the hyperfine field of that order, which would split it.", "The remaining notes are on the crystal's structure and ground state.", "r²SCAN+rVV10 can give a metal moments that are too large, or that the real one lacks, and can choose the wrong order."], "caution": "Some of these results are doubtful; see the notes after them.", "structure": {"cell": {"a": 8.421, "c": 20.527}, "sites": [["La", "6c", 0, 0, 0.2514], ["La", "18h", 0.1514, 0.8486, 0.0743], ["As", "9d", 0.5, 0, 0.5], ["N", "3a", 0, 0, 0], ["S", "9e", 0.5, 0, 0]], "relaxed_in": "r²SCAN+rVV10", "starting_structure": "a calculated one from the Alexandria database"}, "values": {"sites": {"La1": {"Vzz_1e21_V_per_m2": 1.06, "asymmetry": 0.0, "isotope": "139La", "quadrupole_coupling_size_MHz": 5.29, "highest_NQR_line_MHz": 1.13}, "La2": {"Vzz_1e21_V_per_m2": 9.06, "asymmetry": 0.16, "isotope": "139La", "quadrupole_coupling_size_MHz": 45.1, "highest_NQR_line_MHz": 9.65}, "As": {"Vzz_1e21_V_per_m2": 2.1, "asymmetry": 0.82, "Vzz_axis": "at right angles to c", "isotope": "75As", "quadrupole_coupling_size_MHz": 15.8, "highest_NQR_line_MHz": 8.72}, "N": {"Vzz_1e21_V_per_m2": -0.07, "asymmetry": 0.0, "isotope": "14N", "quadrupole_coupling_size_MHz": 0.032, "highest_NQR_line_MHz": 0.024}, "S": {"Vzz_1e21_V_per_m2": -0.9, "asymmetry": 0.31, "isotope": "33S", "quadrupole_coupling_size_MHz": 1.51, "highest_NQR_line_MHz": 0.768}}}, "ground_state": {"method": "r²SCAN+rVV10", "program": "dft", "energy_above_hull_meV_per_atom": 74, "magnetic_order": "ferromagnetic", "kind_of_order_is_decided_in_this_method": false}, "notes_on_the_results": {"notes": ["By Löwdin's projections, As's p orbital along the axis of Vzz holds 1.32 electrons, and the two across it 1.30 each on average. These counts move charge from anions to cations, so they compare only between sites with like neighbours, and to about 0.03 electron. In our tests an imbalance of under 0.2 electron followed the gradient poorly.", "At La1, La2, N and S, a coarser mesh of k-points may change the gradient by up to a quarter, or by 0.04 × 10²¹ V/m² where it is small.", "Where the asymmetry is near 1, Vzz's sign and axis say little.", "The remaining notes are on the crystal's structure and ground state.", "The magnetic order is undecided, since a rougher run with opposed spins, which are slight within the atomic spheres, ended near or below parallel spins and wasn't followed up."]}, "run_times": {"this_property": ["r²SCAN+rVV10 single point with electric field gradients, 2 runs (15 atoms, spin-polarised): 41 s (6×6×6 k-mesh) and 66 s (8×8×8 k-mesh) on 16 vCPUs (AMD EPYC).", "r²SCAN+rVV10 single point (15 atoms, 6×6×6 k-mesh, spin-polarised): 51 s on 16 vCPUs (Intel Xeon).", "Together these used 42 vCPU-minutes."]}}